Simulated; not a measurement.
{"formula": "Al2PuCmO6", "space_group": "Cm", "property": "electric field gradients and quadrupole couplings", "method": {"name": "r²SCAN+U (U = 1 eV on Pu)", "program": "dft", "known_error": "In our tests on 74 crystals, none a known magnet or with a U, 83 quadrupole couplings lay typically 10% from the measured ones, but small ones can be far off, and in four salts with nearly degenerate d orbitals Fe's Mössbauer splittings were mostly 1.6 to 3 times too large."}, "notes": ["The gradients are for atoms at rest. Vzz is the tensor's principal value of largest size. A coupling is the size of eQVzz/h, for the isotope's tabulated quadrupole moment Q (Stone, IAEA, INDC(NDS)-0833, 2021). A site's number counts its element's sites in the structure's order.", "Spin–orbit coupling is left out, which can move the gradients at and beside Pu and Cm. In our tests it moved some heavy elements' by next to nothing, and Bi's in Bi₂Se₃ by over half.", "The gradients are those of the magnetic state, whose order, uneven filling of the orbitals or slight distortion can give a site a gradient or an asymmetry that the structure's symmetry forbids. Where it makes a site's atoms differ, the largest is given. An NQR line leaves out the hyperfine field of that order, which would split it.", "The remaining notes are on the crystal's structure and ground state.", "Nearly all the compounds of Cm from which the hull is built are copies of like elements' compounds, so a missing competing phase is likelier than usual.", "r²SCAN+U can choose the wrong magnetic order, or give one to a crystal that really has none."], "caution": "The crystal's structure or ground state is in some doubt; see the notes after the results.", "values": {"sites": {"Al": {"Vzz_1e21_V_per_m2": 0.27, "asymmetry": 0.12, "Vzz_axis": "towards a neighbouring O", "isotope": "27Al", "quadrupole_coupling_size_MHz": 0.961, "highest_NQR_line_MHz": 0.287}, "Pu": {"Vzz_1e21_V_per_m2": null}, "Cm": {"Vzz_1e21_V_per_m2": null}, "O1": {"Vzz_1e21_V_per_m2": 1.93, "asymmetry": 0.63, "isotope": "17O", "quadrupole_coupling_size_MHz": 1.19, "highest_NQR_line_MHz": 0.336}, "O2": {"Vzz_1e21_V_per_m2": 1.97, "asymmetry": 0.75, "isotope": "17O", "quadrupole_coupling_size_MHz": 1.22, "highest_NQR_line_MHz": 0.336}, "O3": {"Vzz_1e21_V_per_m2": 1.94, "asymmetry": 0.54, "isotope": "17O", "quadrupole_coupling_size_MHz": 1.2, "highest_NQR_line_MHz": 0.342}, "O4": {"Vzz_1e21_V_per_m2": 1.39, "asymmetry": 0.46, "isotope": "17O", "quadrupole_coupling_size_MHz": 0.861, "highest_NQR_line_MHz": 0.249}}}, "structure": {"cell": {"a": 7.472, "b": 7.466, "c": 5.308, "beta": 134.4}, "sites": [["Al", "4b", 0, 0.25, 0], ["Pu", "2a", 0.0022, 0, 0.5012], ["Cm", "2a", 0.4959, 0, 0.498], ["O", "2a", 0.5538, 0, 0.0279], ["O", "2a", 0.9419, 0, 0.9649], ["O", "4b", 0.2522, 0.2092, 1.004], ["O", "4b", 0.2512, 0.2321, 0.5001]], "relaxed_in": "r²SCAN+U (U = 1 eV on Pu)", "starting_structure": "a guess, made by putting other elements into another crystal's structure, with its cell estimated from like compounds, by learned potentials and a fit to DFT's volumes"}, "ground_state": {"method": "r²SCAN+U", "program": "dft", "energy_above_hull_meV_per_atom": 5, "magnetic_order": "ferrimagnetic"}, "notes_on_the_results": {"notes": ["In 10²¹ V/m², Vzz comes out as −13.9 (asymmetry 0.16) at Pu and −26.7 (asymmetry 0.18) at Cm. That isn't given as a value, since the f shell may be partly filled, and this calculation can't be relied on for which of its orbitals are filled.", "Among the atoms of Al, Vzz lies along 2 different directions.", "By Löwdin's projections, Al's p orbital along the axis of Vzz holds 0.45 electrons, and the two across it 0.45 each on average. These counts move charge from anions to cations, so they compare only between sites with like neighbours, and to about 0.03 electron. In our tests an imbalance of under 0.2 electron followed the gradient poorly.", "The remaining notes are on the crystal's structure and ground state.", "The ground state's moments on plutonium are the spins alone, without the orbital moments that spin–orbit coupling brings. The real moments on plutonium, and their order, may be quite different, or they may vanish.", "The electrons with a U may settle in several states, and this is the lowest that a search found in this cell."]}, "run_times": {"this_property": ["r²SCAN+U single point with electric field gradients (10 atoms, 7×7×7 k-mesh, spin-polarised): 45 s on 16 vCPUs (Intel Xeon).", "r²SCAN+U single point (10 atoms, 7×7×7 k-mesh, spin-polarised): 43 s on 16 vCPUs (Intel Xeon).", "Together these used 23 vCPU-minutes."]}}